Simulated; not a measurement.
{"formula": "LuRhF7", "space_group": "P2_1", "property": "band gap", "method": {"name": "HSE06, without phonons or spin–orbit coupling", "program": "dft", "known_error": "In our one test on a magnet of a 4d or 5d metal HSE06's gap was about 2 eV wider than the measured one, and in 44 magnetic insulators of 3d metals it missed by 0.7 eV on average."}, "notes": ["The least direct gap is taken within one spin.", "HSE06 with spin–orbit coupling isn't set up here for magnets.", "Spin–orbit coupling, which is left out, may change this gap.", "An atomic sphere holds only a third to three quarters of a 4d or 5d ion's spin.", "Coordinates of k are in the reciprocal axes of the conventional cell.", "The remaining notes are on the crystal's structure and ground state.", "r²SCAN can choose the wrong magnetic order, or give one to a crystal that really has none."], "caution": "The crystal's structure or ground state is in some doubt; see the notes after the results.", "structure": {"cell": {"a": 5.711, "b": 5.474, "c": 7.99, "beta": 101.89}, "sites": [["Lu", "2a", 0.1565, 0, 0.1885], ["Rh", "2a", 0.3125, 0.9929, 0.7244], ["F", "2a", 0.0295, 0.1817, 0.7084], ["F", "2a", 0.0396, 0.2985, 0.0175], ["F", "2a", 0.1261, 0.6909, 0.7115], ["F", "2a", 0.26, 0.9952, 0.4827], ["F", "2a", 0.3768, 0.9956, 0.9667], ["F", "2a", 0.4092, 0.3031, 0.2715], ["F", "2a", 0.4865, 0.7835, 0.2657]], "relaxed_in": "r²SCAN", "starting_structure": "a guess, made by putting other elements into another crystal's structure, and relaxing or resizing it with learned potentials"}, "values": {"band_gap_eV": 2.27, "gap_type": "indirect", "valence_top_at": "zone-boundary point k = (0, 0, 0.5)", "conduction_bottom_at": "zone-boundary point k = (0.5, 0, −0.5)", "least_direct_gap_eV": 2.32, "least_direct_gap_at": "zone-boundary point k = (0.5, 0, 0)", "band_gap_with_spin_orbit_eV": null, "sizes_of_the_largest_moments_within_atomic_spheres_μB": {"Rh": 0.6}}, "ground_state": {"method": "r²SCAN", "program": "dft", "energy_above_hull_meV_per_atom": 0, "band_gap_eV": 0.47, "magnetic_order": "ferromagnetic", "kind_of_order_is_decided_in_this_method": false}, "notes_on_the_results": {"notes": ["Both edges belong to the minority spin.", "The remaining notes are on the crystal's structure and ground state.", "The magnetic order is undecided, since the lowest states are too close to rank with confidence.", "The gap depends on the order: in r²SCAN and on the same k-points, another state, with opposed spins and no net moment, has a gap that is 0.09 eV wider.", "The ground state leaves out spin–orbit coupling, which is strong on Rh, and can change or remove the moments, and with them the order and any gap."]}, "run_times": {"this_property": ["HSE06 single point with band energies (18 atoms, 36 k-points, bands at 8 k-points, spin-polarised): 1.8 min on 16 vCPUs (Intel Xeon)."]}}